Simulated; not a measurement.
{"formula": "Rb2LiVS4", "space_group": "Fddd", "property": "vacancy", "of": {"defect": "Li vacancy", "charge": 0}, "method": {"name": "r²SCAN+rVV10 supercell, relaxed in a fixed cell", "program": "dft", "known_error": "In 25 pure metals the vacancy's energy was 0.3 eV from the measured one on average and up to 1.1 eV off, and five vacancies other than O's in compounds with a gap were 0.2 to 1.1 eV too low; no alloy or metallic compound was checked, and of magnetic compounds only two oxides, whose O vacancies were 0.3 and 0.9 eV too high."}, "notes": ["It is in a supercell of 64 atoms that repeats every 11.6 Å.", "In the compound the chemical potential of Li is at most its element's, and wherever it is lower, the vacancy costs less by as much.", "Only the neutral defect was calculated, though in a crystal with a gap a charged one may cost less.", "The remaining notes are on the crystal's structure and ground state.", "The gap in r²SCAN+rVV10 is typically 20 to 30% too narrow, by our tests."], "structure": {"origin_choice": 2, "cell": {"a": 5.786, "b": 13.011, "c": 23.057}, "sites": [["Rb", "16g", 0.125, 0.125, 0.4463], ["Li", "8a", 0.125, 0.125, 0.125], ["V", "8b", 0.125, 0.125, 0.625], ["S", "32h", 0.0923, 0.28, 0.9283]], "relaxed_in": "r²SCAN+rVV10", "starting_structure": "a measured one from the Crystallography Open Database"}, "values": {"formation_energy_with_its_atom_put_in_its_element_eV": 3.72, "the_same_with_no_atom_moved_eV": 3.79, "element_as": "bcc Li (space group Im-3m)", "change_of_net_moment_muB": 1.0}, "ground_state": {"method": "r²SCAN+rVV10", "program": "dft", "energy_above_hull_meV_per_atom": 0, "magnetic_order": "none"}, "notes_on_the_results": {"notes": ["Relaxing moves the nearest atoms: 4 S by 0.06 Å inwards.", "The crystal's gap in r²SCAN+rVV10 is 1.80 eV, and the vacancy leaves 1.0 empty states about 0.1 eV above the valence band.", "A learned potential (PET-OMat) gave DFT its first guess, and found no other low minimum by pushing the atoms around this vacancy."]}, "run_times": {"this_property": ["The learned potential PET-OMat, relaxations of a supercell with a vacancy (63 atoms, 1 defect position): 55 s on 16 vCPUs (AMD EPYC).", "r²SCAN+rVV10 relaxation in a fixed cell, 3 runs (6 k-points): from 28 s (63 atoms, 5 steps) to 51 s (63 atoms, spin-polarised, 5 steps) on 16 vCPUs (AMD EPYC), summing to 1.8 min.", "r²SCAN+rVV10 single point, 5 runs: from 9 s (16 atoms, 32 k-points) to 37 s (63 atoms, 8 k-points, spin-polarised) on 16 vCPUs (AMD EPYC), summing to 2.3 min.", "r²SCAN+rVV10 single point (16 atoms, 24 k-points): 16 s on 4 vCPUs (AMD EPYC).", "Together these used 81 vCPU-minutes.", "Its runs, timed or not, include those on the perfect crystal, but not any shared ones behind its element's energy."]}}